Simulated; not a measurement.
{"formula": "CsK2O", "space_group": "P-1", "property": "electric field gradients and quadrupole couplings", "method": {"name": "r²SCAN+rVV10", "program": "dft", "known_error": "In our tests on 74 crystals, 83 quadrupole couplings of various elements lay typically 10% from the measured ones, and within 25% four times in five, though small ones can be far off."}, "notes": ["The gradients are for atoms at rest. Vzz is the tensor's principal value of largest size. A coupling is the size of eQVzz/h, for the isotope's tabulated quadrupole moment Q (Stone, IAEA, INDC(NDS)-0833, 2021). A site's number counts its element's sites in the structure's order."], "caution": "Some of these results are doubtful; see the notes after them.", "values": {"sites": {"Cs": {"Vzz_1e21_V_per_m2": 11.8, "asymmetry": 0.33, "isotope": "133Cs", "quadrupole_coupling_size_MHz": 0.983, "highest_NQR_line_MHz": 0.208}, "K1": {"Vzz_1e21_V_per_m2": 4.47, "asymmetry": 0.48, "Vzz_axis": "at 88° to its shortest bond (to O)", "isotope": "39K", "quadrupole_coupling_size_MHz": 6.52, "highest_NQR_line_MHz": 3.38}, "K2": {"Vzz_1e21_V_per_m2": 4.45, "asymmetry": 0.64, "Vzz_axis": "at 89° to its shortest bond (to O)", "isotope": "39K", "quadrupole_coupling_size_MHz": 6.49, "highest_NQR_line_MHz": 3.46}, "O": {"Vzz_1e21_V_per_m2": -0.76, "asymmetry": 0.59, "isotope": "17O", "quadrupole_coupling_size_MHz": 0.471, "highest_NQR_line_MHz": 0.133}}}, "structure": {"cell": {"a": 7.216, "b": 7.232, "c": 9.351, "alpha": 65.59, "beta": 56.15, "gamma": 60.18}, "sites": [["Cs", "2i", 0.245, 0.0525, 0.2822], ["K", "2i", -0.0085, 0.3473, 0.6895], ["K", "2i", 0.3856, 0.5695, 0.6846], ["O", "2i", 0.1725, 0.657, 0.4993]], "relaxed_in": "r²SCAN+rVV10", "starting_structure": "a calculated one from the Open Quantum Materials Database"}, "ground_state": {"method": "r²SCAN+rVV10", "program": "dft", "energy_above_hull_meV_per_atom": 25, "magnetic_order": "none"}, "notes_on_the_results": {"notes": ["At Cs and O, a coarser mesh of k-points may change the gradient by up to a quarter, or by 0.04 × 10²¹ V/m² where it is small.", "The remaining notes are on the crystal's structure and ground state.", "The crystal's relaxation moved far from the starting structure."]}, "run_times": {"this_property": ["r²SCAN+rVV10 single point with electric field gradients, 2 runs (8 atoms): 45 s (630 k-points) and 57 s (1,296 k-points) on 16 vCPUs (Intel Xeon)."]}}